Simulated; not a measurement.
{"formula": "YAg3Sc2S6", "space_group": "C2/m", "property": "refractive index and optical absorption", "method": {"name": "r²SCAN by independent particles, moved to HSE06's gap, without excitons, local fields, phonons or spin–orbit coupling", "program": "dft", "known_error": "In our tests on 54 crystals with direct gaps over 1.2 eV, it missed the refractive index measured below the gap by 3% on average, while Abbe numbers were about a quarter too high, and absorption near the edge was often only half the measured."}, "notes": ["The onsets share the error of HSE06's gap. In our tests on 80 compounds of Cu or Ag, HSE06 missed the measured gap by 0.35 eV on average, and was usually too narrow.", "Coordinates of k are in the reciprocal axes of the conventional cell.", "The remaining notes are on the crystal's structure and ground state.", "r²SCAN puts Cu's and Ag's filled d levels too high, so such a compound's gap is typically 0.6 to 1.1 eV too narrow, and can close."], "values": {"refractive_index_at_long_wavelengths": 2.54, "electronic_permittivity": 6.47, "refractive_index_at_589_nm": 2.73, "refractive_index_at_589_nm_by_polarisation": {"along b": 2.66, "at 6° from c": 2.71, "nearly perpendicular to the bc plane": 2.83}, "birefringence_at_long_wavelengths": 0.138, "birefringence_at_589_nm": 0.166, "abbe_number": 9.6, "onset_of_direct_absorption_at_1_per_μm_eV": 3.13, "onset_above_band_gap_eV": 0.46, "onset_of_direct_absorption_at_10_per_μm_eV": 3.3, "direct_absorption_at_589_nm_per_μm": 0, "efficiency_of_an_ideal_solar_cell_0.5_μm_thick_by_direct_absorption_percent": 3.3}, "structure": {"cell": {"a": 15.449, "b": 3.847, "c": 9.164, "beta": 107.83}, "sites": [["Ag", "2a", 0, 0, 0], ["Ag", "4i", 0.3257, 0, 0.5852], ["Y", "2c", 0, 0, 0.5], ["Sc", "4i", 0.3317, 0, 0.1579], ["S", "4i", 0.1603, 0, 0.0236], ["S", "4i", 0.1827, 0, 0.652], ["S", "4i", 0.4934, 0, 0.7072]], "relaxed_in": "r²SCAN", "starting_structure": "a calculated one from the Alexandria database"}, "ground_state": {"method": "r²SCAN", "program": "dft", "energy_above_hull_meV_per_atom": 31, "magnetic_order": "none"}, "notes_on_the_results": {"notes": ["Every transition is moved up by 0.75 eV, which makes the least direct gap 2.81 eV, as in HSE06. The band gap in HSE06 is 2.67 eV, and without phonons nothing is absorbed between the two.", "The transition across r²SCAN's least direct gap, at the zone-boundary point k = (0, 0, 0.5), is forbidden or nearly so: its Kane energy 2|p|²/m is under 0.01 eV. The first transition at that point whose mean Kane energy is 1 eV or more lies 0.95 eV higher.", "Direct absorption that is under 1 per μm, but can still matter in a thick piece, begins at the least direct gap of 2.81 eV.", "Some polarisation reaches 1 per μm at 3.05 eV, and at 3.20 eV all of them do, a spread of 0.15 eV. The first polarisation lies at 35° from a and the last at 52° from c, 89° apart.", "Up to 10 eV, the mean ε₂, smoothed, has peaks of 8.0 at 3.9 eV and 8.1 at 5.5 eV.", "Sunlight (AM1.5G) offers 4.3 mA/cm² above the band gap of 2.67 eV, of which a film 500 nm thick on a mirror, with no reflection at its front, absorbs 1.5 by direct transitions. With only the radiative loss of a perfect absorber with that gap, a film's efficiency would be 3.3%."]}, "run_times": {"this_property": ["HSE06 single point with band energies (12 atoms, 36 k-points, bands at 6 k-points): 30 s on 16 vCPUs (AMD EPYC).", "r²SCAN single point with independent-particle optics, 2 runs (12 atoms, 60 k-points): 18 s (1 k-point for the optics, 36 empty bands) and 7.5 min (65 empty bands) on 4 vCPUs (AMD EPYC).", "Together these used 39 vCPU-minutes."]}}